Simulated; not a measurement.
{"formula": "VRuIr", "space_group": "Cmcm", "property": "Bader charges", "method": {"name": "r²SCAN, with Bader's analysis of the density", "program": "our DFT code", "known_error": "In our tests on over 100 crystals, our DFT code's and VASP's mean charges of an element differed by 0.01 e in the median, and by about 0.3 e at most, in perchlorates, where our DFT code's match a calculation with all the electrons."}, "notes": ["A Bader charge is not an oxidation state: in a salt it's usually smaller, and in an alloy it also counts how the atoms share the space.", "Our own script averages the atoms' charges, and gives any maximum of the density on a bond between two like atoms of a non-metal or metalloid to those atoms.", "Electrons between the atoms, as in an electride, count as an atom's unless the density has a maximum there.", "The values leave out spin–orbit coupling."], "structure": {"cell": {"a": 2.718, "b": 13.996, "c": 4.292}, "sites": [["V", "4c", 0, 0.1076, 0.25], ["Ru", "4c", 0, 0.7749, 0.25], ["Ir", "4c", 0, 0.4394, 0.25]], "relaxed_in": "r²SCAN", "starting_structure": "a calculated one from the Alexandria database"}, "values": {"mean_charges_e": {"V": 1.18, "Ru": -0.28, "Ir": -0.9}, "mean_basin_volumes_Å3": {"V": 9.1, "Ru": 14.6, "Ir": 17.1}}, "ground_state": {"method": "r²SCAN", "program": "our DFT code", "energy_above_hull_meV_per_atom": 96, "magnetic_order": "none"}, "run_times": {"this_property": ["Our DFT code, r²SCAN single point with Bader charges (6 atoms, 1,080 k-points): 17 s on 4 vCPUs (AMD EPYC)."]}}